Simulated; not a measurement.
{"formula": "SnS2O6F2", "space_group": "P2_1/c", "property": "one free layer's structure and bands, and the energy to peel it off the crystal", "method": {"name": "r²SCAN+rVV10, with HSE06 for the gap that is marked so", "program": "dft", "known_error": "In our tests its exfoliation energies lay within the wide scatter of measurements for three crystals and 35% under the one measurement for a fourth, the gaps of 11 monolayers were on average a fifth narrower than tunnelling spectra give on a substrate (which itself narrows them), and the ionisation energies of three dichalcogenides were within 0.15 eV of the usual values on a substrate, so that with the narrow gaps their affinities came out 0.4 to 0.6 eV too large, while wide-gap BN's ionisation energy was 1.5 eV too small. Those tests were all without HSE06."}, "notes": ["The layer's other figures leave out spin–orbit coupling.", "The layer was relaxed with about 14 Å of vacuum between its images, keeping its symmetry, and wasn't tested for distortions or unstable vibrations. Its cell is converged to about 0.3% by its stress, with any steps made between relaxations in fixed cells.", "The space group and the ground state are the bulk crystal's, as are the sizes of the errors in the later notes, though their warnings about the method hold for the layer too.", "The remaining notes are on the crystal's structure and ground state.", "The gap in r²SCAN+rVV10 is typically 20 to 30% too narrow, by our tests."], "caution": "Some of these results are doubtful; see the notes after them.", "values": {"exfoliation_energy_meV_per_Å2": 24.5, "exfoliation_energy_meV_per_atom": 72, "exfoliation_energy_without_relaxing_the_layer_meV_per_Å2": 34.5, "layer_band_gap_eV": 5.22, "layer_gap_is_direct": true, "layer_valence_top_at": "Γ", "layer_conduction_bottom_at": "Γ", "layer_band_gap_hse06_eV": 5.96, "layer_band_gap_with_spin_orbit_eV": 5.15, "layer_ionisation_energy_eV": 7.47, "layer_electron_affinity_eV": 2.25, "layer_magnetic_order": "none", "layer_thickness_between_outermost_nuclei_Å": 4.47, "layer_strain_when_freed_percent": {"least": -3.3, "greatest": 1.2}, "layer_spacing_in_the_crystal_Å": 4.81, "shortest_contact_between_layers_Å": 2.66}, "structure": {"free_layer": {"layer_group_in_its_standard_setting": "p2_1/b11", "cell": {"a": 9.524, "b": 13.276, "gamma": 90.0}, "columns": ["element", "x", "y", "height_Å"], "atoms": [["Sn", 0.2143, 0.7135, -2.124], ["Sn", 0.2857, 0.2135, -2.124], ["Sn", 0.7143, 0.7865, 2.124], ["Sn", 0.7857, 0.2865, 2.124], ["S", 0.1818, 0.4722, -1.479], ["S", 0.3182, 0.9722, -1.479], ["S", 0.5007, 0.6998, -0.085], ["S", 0.9993, 0.1998, -0.085], ["S", 0.0007, 0.8002, 0.085], ["S", 0.4993, 0.3002, 0.085], ["S", 0.6818, 0.0278, 1.479], ["S", 0.8183, 0.5278, 1.479], ["O", 0.0583, 0.4923, -2.236], ["O", 0.4417, 0.9923, -2.236], ["O", 0.2294, 0.8898, -1.935], ["O", 0.2706, 0.3898, -1.935], ["O", 0.0758, 0.2369, -1.258], ["O", 0.4242, 0.7369, -1.258], ["O", 0.2333, 0.0614, -1.162], ["O", 0.2667, 0.5614, -1.162], ["O", 0.5779, 0.3227, -1.08], ["O", 0.9221, 0.8227, -1.08], ["O", 0.1248, 0.7356, -0.124], ["O", 0.3752, 0.2356, -0.124], ["O", 0.6248, 0.7644, 0.124], ["O", 0.8752, 0.2644, 0.124], ["O", 0.0779, 0.1773, 1.08], ["O", 0.4221, 0.6773, 1.08], ["O", 0.7333, 0.4386, 1.162], ["O", 0.7667, 0.9386, 1.162], ["O", 0.5758, 0.2631, 1.258], ["O", 0.9242, 0.7631, 1.258], ["O", 0.7294, 0.6102, 1.935], ["O", 0.7706, 0.1102, 1.935], ["O", 0.5583, 0.0077, 2.236], ["O", 0.9416, 0.5077, 2.236], ["F", 0.5661, 0.5997, -0.602], ["F", 0.9339, 0.0997, -0.602], ["F", 0.1316, 0.4366, -0.062], ["F", 0.3684, 0.9366, -0.062], ["F", 0.6316, 0.0634, 0.062], ["F", 0.8684, 0.5634, 0.062], ["F", 0.0661, 0.9003, 0.602], ["F", 0.4339, 0.4003, 0.602]], "relaxed_in": "r²SCAN+rVV10"}, "bulk_crystal": {"cell": {"a": 5.161, "b": 9.409, "c": 13.729, "beta": 111.14}, "sites": [["Sn", "4e", 0.011, 0.1982, 0.1669], ["S", "4e", 0.1571, 0.1855, 0.9302], ["S", "4e", 0.4556, 0.0066, 0.6885], ["O", "4e", -0.026, 0.0654, 0.9005], ["O", "4e", 0.1113, 0.2052, 0.3512], ["O", "4e", 0.2022, 0.2435, 0.033], ["O", "4e", 0.2454, 0.0886, 0.7116], ["O", "4e", 0.3236, 0.584, 0.8259], ["O", "4e", 0.461, 0.1168, 0.2421], ["F", "4e", 0.2925, 0.5617, 0.0795], ["F", "4e", 0.4531, 0.1251, 0.9425]], "relaxed_in": "r²SCAN+rVV10", "starting_structure": "a measured one from the Crystallography Open Database"}}, "ground_state": {"method": "r²SCAN+rVV10", "program": "dft", "energy_above_hull_meV_per_atom": 47, "magnetic_order": "none"}, "notes_on_the_results": {"notes": ["Where the edges lie is less sure than the gap, since other valleys may come close.", "In HSE06, by the DFT code, at the same positions and without spin–orbit coupling, the layer's gap is 5.96 eV, direct or nearly so. The crystal's gap in HSE06 is 5.62 eV.", "In the DFT code's r²SCAN+rVV10, the layer's gap is 5.15 eV with spin–orbit coupling and 5.22 eV without.", "The shortest contact between the crystal's layers is Sn–O, which may be partly a chemical bond, unlike those in the van der Waals crystals of our tests."]}, "run_times": {"this_property": ["r²SCAN+rVV10 single point, 6 runs (44 atoms): from 13 s (36 k-points) to 24 s (6 k-points, cell with vacuum) on 16 vCPUs, summing to 1.7 min.", "r²SCAN+rVV10 single point, 3 runs (44 atoms, 36 k-points): 23 to 39 s each on 4 vCPUs, summing to 93 s.", "r²SCAN+rVV10 relaxation in a fixed cell, 3 runs (44 atoms, 6 k-points, cell with vacuum): from 4 s (6 steps) to 6 s (13 steps) on one H100 GPU, summing to 16 s.", "r²SCAN+rVV10 relaxation in a fixed cell, 3 runs (44 atoms, 6 k-points, cell with vacuum): from 33 s (8 steps) to 48 s (12 steps) on 16 vCPUs (AMD EPYC), summing to 2.1 min.", "r²SCAN+rVV10 relaxation in a fixed cell, 2 runs (44 atoms, 6 k-points, cell with vacuum): 5.2 min (7 steps) and 5.6 min (11 steps) on 4 vCPUs.", "r²SCAN+rVV10 single point with band energies, 4 runs (44 atoms, cell with vacuum): from 37 s (6 k-points, bands at 12 k-points) to 55 s (6 k-points, bands at 26 k-points) on 16 vCPUs (AMD EPYC), summing to 3.0 min.", "HSE06 single point with band energies (44 atoms, 2 k-points, bands at 1 k-point, cell with vacuum): 42 s on 32 vCPUs (AMD EPYC).", "HSE06 single point with band energies (44 atoms, 8 k-points, bands at 3 k-points): 52 s on 16 vCPUs (AMD EPYC).", "r²SCAN+rVV10+SOC single point with band energies (44 atoms, 4 k-points, bands at 12 k-points, cell with vacuum): 2.4 min on 16 vCPUs (AMD EPYC).", "Together these used 3.9 vCPU-hours and 16 s of an H100."]}}